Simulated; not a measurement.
{"formula": "CmVO3", "space_group": "Pnma", "property": "magnetic ground state among collinear orders", "method": {"name": "r²SCAN+U (U = 1 eV on V)", "program": "dft", "known_error": "On oxides and halides with a U in our tests, it told rightly whether a magnet has a net moment or is an antiferromagnet in 158 of 184, missed measured ordered moments by 0.3 μB on average, and gave an order to 10 of 11 that really have none."}, "notes": ["The moments are spins alone, and a site's is that within a sphere whose radius is about 0.4 of its atom's shortest bond.", "The values with spin–orbit coupling rest on a further run, with no atom moved and the spins started along c. All the others leave it out.", "Rough estimates, from structures that learned potentials relaxed, put some other structures of this formula higher, and DFT didn't calculate them.", "Nearly all the compounds of Cm from which the hull is built are copies of like elements' compounds, so a missing competing phase is likelier than usual.", "The fillings of the 5f orbitals in these states weren't compared, so some of the difference between them may not be a coupling of the spins.", "In our tests on oxides, the gap in r²SCAN with a U missed measured ones by 0.5 eV on average, and was about as often too wide as too narrow."], "caution": "Some of these results are doubtful; see the notes after them.", "structure": {"cell": {"a": 5.714, "b": 7.664, "c": 5.402}, "sites": [["Cm", "4c", 0.0624, 0.25, 0.4841], ["V", "4a", 0, 0, 0], ["O", "4c", 0.4698, 0.25, 0.5963], ["O", "8d", 0.196, 0.5494, 0.7043]], "relaxed_in": "r²SCAN+U (U = 1 eV on V)", "starting_structure": "a guess, made by putting other elements into another crystal's structure, with its cell estimated from like compounds, by learned potentials and a fit to DFT's volumes"}, "values": {"magnetic_order": "ferrimagnetic", "kind_of_order_is_decided_in_this_method": true, "net_moment_μB_per_formula_unit": 5.0, "magnetisation_T": 0.99, "site_moments_μB": {"Cm": 6.36, "V": -1.5}, "with_spin_orbit": {"sizes_of_spin_moments_μB": {"Cm": 6.18, "V": 1.5}, "net_spin_moment_μB_per_formula_unit": 4.83}, "without_it_on_the_same_k_points": {"sizes_of_spin_moments_μB": {"Cm": 6.36, "V": 1.5}, "net_spin_moment_μB_per_formula_unit": 5.0}, "list_of_orders": [{"order": "the ground state's order (spins opposed in all of the Cm–V pairs at 3.17 Å, all at 3.28 Å, none of the V–V pairs at 3.85 Å, none at 3.93 Å and none of the Cm–Cm pairs at 5.19 Å)", "energy_meV_per_magnetic_atom": -41}, {"order": "spins opposed in 3/4 of the Cm–V pairs at 3.17 Å, 3/4 at 3.28 Å, none of the V–V pairs at 3.85 Å, none at 3.93 Å and half of the Cm–Cm pairs at 5.19 Å", "energy_meV_per_magnetic_atom": -34}, {"order": "spins opposed in 3/4 of the Cm–V pairs at 3.17 Å, 3/4 at 3.28 Å, half of the V–V pairs at 3.85 Å, half at 3.93 Å and none of the Cm–Cm pairs at 5.19 Å", "energy_meV_per_magnetic_atom": -32}, {"order": "spins opposed in half of the Cm–V pairs at 3.17 Å, half at 3.28 Å, all of the V–V pairs at 3.85 Å, all at 3.93 Å and all of the Cm–Cm pairs at 5.19 Å", "energy_meV_per_magnetic_atom": -29}, {"order": "parallel spins", "energy_meV_per_magnetic_atom": 0}]}, "ground_state": {"method": "r²SCAN+U", "program": "dft", "energy_above_hull_meV_per_atom": 0}, "notes_on_the_results": {"notes": ["By their coarse meshes of k-points, the list's energies can be several meV off.", "Spins are opposed in all of the Cm–V pairs at 3.15 Å and in all at 3.26 Å. The pairs that O bridges at over 140° are V–O–V at 3.83 Å (148°) and 3.93 Å (149°), all parallel; and Cm–O–Cm at 5.16 Å (158°), all parallel.", "This is the lowest state found from 37 collinear starts. The list's distances and energies, per Cm or V atom, are from rougher runs with fewer k-points, on the structure relaxed from parallel spins. With the two compared states relaxed and with the full k-points, this state lies 42 meV per Cm or V atom below parallel spins. The list leaves out further states, from −31 up.", "The electrons with a U may settle in several states, and this is the lowest that a search found in this cell."]}}